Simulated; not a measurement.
{"formula": "ScMgPd", "space_group": "I4mm", "property": "relaxed structure and formation energy", "method": {"name": "r²SCAN", "program": "dft", "known_error": "On alloys and other crystals with few anions or none in our tests, it missed measured formation enthalpies by 0.05 eV per atom and volumes by 1.5% on average. Its competing phases and elements may have used any of our builds. Put on one zero, their energies agreed within 0.13 meV per atom in nine of ten, but about one magnetic run in fifty ended in another state."}, "notes": ["A learned potential took the relaxation's first steps, and DFT finished it. No distortion of lower symmetry was looked for, except any that an order of spins or orbitals brings, so the crystal may be unstable against one.", "The hull is built from a list of measured and predicted phases of these elements, in the same method. Most of those were relaxed by a learned potential and then loosely by DFT, which in a few left the potential's cell as it was.", "In our tests the cohesive energies of 22 transition metals missed by 0.4 eV per atom on average, and a compound carries its elements' errors in proportion.", "The states at the Fermi level are averaged over about 0.1 eV.", "The formation energy is relative to hcp Sc (ferromagnetic in r²SCAN, unlike the real metal; the moments lower that metal by about 40 meV per Sc atom), hcp Mg and fcc Pd (ferromagnetic in r²SCAN, unlike the real metal; the moments lower that metal by about 10 meV per Pd atom)."], "structure": {"cell": {"a": 3.397, "c": 9.864}, "sites": [["Sc", "2a", 0, 0, 0], ["Mg", "2a", 0, 0, 0.2961], ["Pd", "2a", 0, 0, 0.6422]], "relaxed_in": "r²SCAN", "before_relaxation": {"source": "a calculated one from the Alexandria database", "space_group": "I4mm", "cell": {"a": 3.428, "c": 9.778}, "sites": [["Sc", "2a", 0, 0, 0], ["Mg", "2a", 0, 0, 0.2994], ["Pd", "2a", 0, 0, 0.6432]]}}, "values": {"formation_energy_eV_per_atom": -0.572, "energy_above_hull_meV_per_atom": 49, "cohesive_energy_eV_per_atom": 3.85, "band_gap_eV": 0.0, "states_at_fermi_level_per_eV_per_atom": 0.35, "unenhanced_sommerfeld_coefficient_mJ_per_K2_per_mol_of_atoms": 0.81, "density_g_per_cm3": 5.12, "volume_Å3_per_atom": 18.98, "magnetic_order": "none", "dimensions_of_bonding": 3, "is_polar": true, "nearest_neighbours_Å": {"Sc–Pd": 2.78, "Mg–Pd": 2.84}, "neighbours": {"Sc": "4 Pd at 2.78 Å, 5 Mg (1 at 2.92 and 4 at 3.13 Å) and 4 Sc at 3.40 Å", "Mg": "5 Pd (4 at 2.84 and 1 at 3.41 Å), 5 Sc (1 at 2.92 and 4 at 3.13 Å) and 4 Mg at 3.40 Å", "Pd": "4 Sc at 2.78 Å, 5 Mg (4 at 2.84 and 1 at 3.41 Å) and 4 Pd at 3.40 Å"}, "lowest_mixture_of_other_formulas": [{"formula": "Sc2MgPd2", "space_group": "P4/mbm", "share_of_atoms": 0.714, "formation_energy_eV_per_atom": -0.738, "structure_is_from": "OQMD"}, {"formula": "ScMg4Pd", "space_group": "Cmmm", "share_of_atoms": 0.286, "formation_energy_eV_per_atom": -0.326, "structure_is_by_analogy": true}], "energy_above_that_mixture_meV_per_atom": 49}, "notes_on_the_results": {"notes": ["Another structure of this formula, one built by analogy with a form of ScPdZn, in space group Cmcm, lies 47 meV per atom below the crystal. That structure has a formation energy of −0.619 eV per atom and 18.9 Å³ per atom, and is listed with 6 atoms in its primitive cell. On its own mesh of k-points, that structure's gap is zero in r²SCAN.", "No lower state came from starting with parallel or opposed spins."]}, "run_times": {"relaxation_and_ground_state": ["The learned potential PET-MAD, first guess at the structure, which DFT may not use (3 atoms): 10 s on 4 vCPUs (Intel Xeon).", "r²SCAN single point, 8 runs: from 7 s (3 atoms, 576 k-points, light settings) to 24 s (6 atoms, 288 k-points, spin-polarised, light settings) on 4 vCPUs (Intel Xeon), summing to 97 s.", "r²SCAN relaxation (3 atoms, 800 k-points, 6 steps): 19 s on 4 vCPUs (Intel Xeon).", "r²SCAN relaxation (3 atoms, 4,000 k-points, 4 steps): 8 s on 16 vCPUs (AMD EPYC).", "r²SCAN single point with band energies (3 atoms, 800 k-points, bands at 348 k-points): 13 s on 4 vCPUs (Intel Xeon).", "Together these used 11 vCPU-minutes."]}}